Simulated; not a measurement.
{"formula": "DyBi2O4I", "space_group": "P4/mmm", "property": "self-trapping of a carrier as a small polaron", "of": {"carrier": "electron"}, "method": {"name": "r²SCAN supercell at one k-point, searched from several distortions in PBEsol, with the carrier's self-interaction avoided by taking its energy from an orbital of the distorted, neutral cell and its forces from a run with a twentieth of it, and corrected for the cell's size", "program": "VASP 6.6.1, with our DFT code for the permittivities, and pydefect 0.10.1 for the correction", "known_error": "In 34 cases in oxides and halides, of which only three were free holes, it agreed with measurement on whether a carrier traps itself."}, "notes": ["A starting distortion around a single atom was calculated for Bi, and for no other element. The 4f shell of Dy is frozen, so the electron can't go into it here. If it does in the real crystal, it is trapped more deeply.", "The values leave out spin–orbit coupling.", "The remaining notes are on the crystal's structure and ground state.", "Dy is calculated as trivalent, with its 4f electrons held in the core, so their moment and levels are left out. Its PAW file is pslibrary's, regenerated with an added f projector that was set by agreement with VASP.", "The gap in r²SCAN is typically 20 to 30% too narrow, by our tests.", "With spin–orbit coupling a gap in r²SCAN is usually too narrow, so it needn't be nearer the real one than the gap without.", "The ground state's values with spin–orbit coupling are our DFT code's without it, plus the changes that VASP finds in r²SCAN, since our DFT code can't add it with our PAW files that hold 4f electrons in the core."], "caution": "The crystal's structure or ground state is in some doubt; see the notes after the results.", "structure": {"cell": {"a": 3.907, "c": 9.677}, "sites": [["Dy", "1a", 0, 0, 0], ["Bi", "2h", 0.5, 0.5, 0.2543], ["O", "4i", 0, 0.5, 0.1414], ["I", "1b", 0, 0, 0.5]], "relaxed_in": "r²SCAN", "starting_structure": "a measured one from the Crystallography Open Database"}, "values": {"trapping_energy_eV": 0.0}, "ground_state": {"method": "r²SCAN", "program": "our DFT code", "energy_above_hull_meV_per_atom": 0, "magnetic_order_without_4f_moments": "none"}, "notes_on_the_results": {"notes": ["The supercell has 64 atoms, and its images lie 11.1 Å apart. In that cell, at one mean-value k-point, away from Γ, VASP relaxed three starting distortions with PBEsol, in which none bound the electron, and then the likeliest of them with r²SCAN. In r²SCAN, at that k-point, the undistorted cell's lowest empty orbital is 72% on Bi, 14% on O and 13% on I, counting only what lies within spheres about the atoms, which would miss much of it if it is s-like.", "No self-trapped electron was found. Held on a single Bi (one with 4 O neighbours), it costs 0.91 eV more than a free electron at the conduction-band bottom, and is on the verge of spreading out. So the trapping energy is given as 0. A large polaron, wider than the cell, isn't ruled out.", "The remaining notes are on the crystal's structure and ground state.", "The ground state's band edges weren't searched for again with spin–orbit coupling, so its gap with that may be too wide."]}, "run_times": {"this_property": ["Our DFT code, r²SCAN single point, 2 runs (8 atoms): 6 s (64 k-points) and 8 s (256 k-points) on 4 vCPUs (AMD EPYC).", "Our DFT code, r²SCAN DFPT Γ-point phonons, permittivity and Born charges with their ground state (8 atoms, 100 k-points, 400-point k-mesh for the field's response in a reduced basis, 864-point k-mesh for the sum of the electric susceptibility): 1.9 min on 16 vCPUs (AMD EPYC).", "pydefect, finite-size charge corrections: 3 s on 4 vCPUs (AMD EPYC)."]}}